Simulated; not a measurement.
{"step": "Al(C2H5)2(EtCp)* → Al(C2H5)2* + (EtCp)*", "abbreviations": {"EtCp": "ethylcyclopentadienyl, C7H9"}, "face": "Ni₂Al₃(10-11)", "about": "Part of a network of reactions for the thermal atomic layer deposition of Ni2Al3 on itself. The slab was cut from the crystal at rev-vdW-DF2's lattice (a = 4.023, c = 4.895 Å), and is 8.5 Å thick, with its lowest 56% of atoms held and Al outermost. In rev-vdW-DF2 it had the lowest surface energy of 27 endings of 9 low-index faces that aren't polar, each in its smallest cell, at chemical potentials midway between those of the film's equilibria with its two neighbouring solids. In rev-vdW-DF2's tests of this slab with Cl, CO and an adatom, a finer k-mesh than the energies' moved an energy of adsorption by up to 0.01 eV (0.9%), a wider cell (where the site was the same) by 0.01 eV (0.9%), and more held layers by 0.04 eV (2.9%), where the percentages are of those energies' mean size.", "method": "Plane-wave PAW DFT in our DFT code. rev-vdW-DF2 made the structures and vibrations, from starts that learned potentials proposed, and r²SCAN+rVV10, optB88-vdW and RPBE are single points on those structures. optB88-vdW is close kin to rev-vdW-DF2, so their agreement shows little, and RPBE has no dispersion, so it binds large fragments too weakly. A star marks what is adsorbed. Each fragment is alone in its cell on a clean face, where a film that grows is crowded and rough. Energies are electronic, with no zero-point energy unless they say so. The slab is Al96Ni48, with its lowest 80 atoms held, in a cell of 1.93 nm² by 27.5 Å, with a dipole correction. Its k-mesh is 2×2 shifted for structures and 3×3 for energies, which are extrapolated from a Gaussian smearing of 0.2 eV. Each energy had a search for lower electronic states. rev-vdW-DF2's also tested for a magnet, and the other methods have spin only where it found one. Wavenumbers are with the slab held still, so by the reduced mass the stretch of a bond to one of its atoms is too low, by up to about half where that atom is much the lighter. Reactants and products are each at their lowest found, and apart, from runs that aren't among those timed here. Free molecules and solids were relaxed in rev-vdW-DF2 too, in cells and meshes of their own, and each method has one cutoff for them and the slab. Atoms count as bonded within 1.22 times the sum of their covalent radii plus 0.1 Å, and hollows of different stacking aren't told apart.", "search": "The learned potential PET-MAD began 32 scans, and refined the lowest, which it also tried at 24 other places. Another learned potential climbed from 32 copies of the lowest tops. DFT tried 4 of the lowest paths, and a lower one may exist. Moves between sites and conformers are taken to be faster than the step. One calculator jumped between all these structures, which is the likely cause of any warning on its trajectory's energy.", "known_errors": ["Against 15 barriers of small molecules on Ru, Rh, Ir and NiAl, derived from measurements (three are those of functionals that match molecular beams, one of them RPBE), the mean absolute error was 0.41 eV (46% of the mean size) in rev-vdW-DF2, 0.50 (55%) in r²SCAN+rVV10, 0.35 (39%) in optB88-vdW and 0.16 (18%) in RPBE. On average rev-vdW-DF2 put the 7 from the gas 0.56 eV (77%) too low, the 5 splittings on the surface 0.29 eV (31%) too low and the 3 recombinations 0.28 eV (22%) too high. In rev-vdW-DF2, 29 differences between them of over 0.2 eV (0.87 on average) were 58% off, and 86% had the right sign. So rev-vdW-DF2 missed our pass mark (0.2 eV and 25%, with differences under 50% off and 85% right in sign). RPBE met it. Trends between faces are barely tested. No measured case had a halogen, a precursor or a large ligand, or was on Mo or a silicide.", "In all 26 whole reactions that were checked against tabulated enthalpies (of metal halides, carbonyls and RuO₄), all four methods put the way from the gaseous precursor to the film too far uphill, by a mean 1.6 to 1.9 eV a molecule (47% to 57% of the mean size). Their spread doesn't show this error, and how it's shared among the steps is unknown.", "A random 162 steps were searched again on PET-MAD alone, about three times as hard and from another seed. In rev-vdW-DF2 its top was over 0.1 eV lower (about 14% of a typical barrier) in 24, and that much higher in 11. Only 10 of the lower ones were converged saddles that lead to the products, and those were at most 0.5 eV lower.", "As a test of the program alone, VASP made r²SCAN+rVV10 single points on the same structures for 1099 steps of smaller fragments without spin. Its barriers differed from our DFT code's by a mean 0.004 eV (0.6% of their mean size), and by at most 0.03."], "outcome": "The top is a saddle that was converged on DFT's forces, with a negative curvature along its mode. DFT relaxations from its two sides gave the structures before and after it. Those could stop at 0.05 eV/Å, so either may be a shelf and no true minimum.", "top_above_the_reactants_eV": {"rev-vdW-DF2": 0.0, "r²SCAN+rVV10": 0.04, "optB88-vdW": 0.0, "RPBE": -0.01, "range": "0.05 eV, of values near zero (0.04 eV without RPBE)"}, "top_above_the_free_molecule_eV": {"rev-vdW-DF2": -2.12, "r²SCAN+rVV10": -2.19, "optB88-vdW": -2.19, "RPBE": -0.52, "range": "1.67 eV, 95% of their mean size (0.07 eV without RPBE)", "signs": "agree"}, "reaction_energy_eV": {"rev-vdW-DF2": -0.52, "r²SCAN+rVV10": -0.56, "optB88-vdW": -0.5, "RPBE": -0.54, "range": "0.06 eV, 11% of their mean size (0.06 eV without RPBE)", "signs": "agree"}, "rates": {"about": "By transition-state theory, at kT/h over the highest in free energy of the top and the two sides, with no tunnelling, diffusion or count of equivalent paths. Where two fragments meet, a constant is per site, and is to be multiplied by both coverages. The adsorbate's atoms vibrate harmonically on a rigid slab, with imaginary modes and those under 50 cm⁻¹ raised to that, which understates the entropy of what is loosely bound.", "°C": [200, 300, 400], "forward": {"rev-vdW-DF2_zero_point_change_to_the_top_eV": -0.01, "rev-vdW-DF2_prefactor_over_the_top_at_300_°C_per_s": "5.0e+12", "log10_rate_constant_per_s": {"rev-vdW-DF2": [12.8, 12.8, 12.8], "r²SCAN+rVV10": [12.4, 12.5, 12.5], "optB88-vdW": [12.8, 12.8, 12.8], "RPBE": [12.9, 12.9, 12.9], "range": [0.5, 0.4, 0.4], "range_without_RPBE": [0.4, 0.3, 0.3]}}, "backward": {"rev-vdW-DF2_zero_point_change_to_the_top_eV": 0.01, "rev-vdW-DF2_prefactor_over_the_top_at_300_°C_per_s": "2.1e+13", "log10_rate_constant_per_s": {"rev-vdW-DF2": [7.7, 8.7, 9.4], "r²SCAN+rVV10": [6.9, 8.0, 8.8], "optB88-vdW": [8.0, 8.9, 9.6], "RPBE": [7.6, 8.6, 9.4], "range": [1.1, 0.9, 0.8], "range_without_RPBE": [1.1, 0.9, 0.8]}}, "from_the_gas": {"about": "Of an ideal gas that is trapped at every collision, and then either leaves or takes this step, on 15 sites a nm².", "collisions_per_site_and_s_at_10_Pa": [6000.0, 5500.0, 5100.0], "log10_chance_per_collision": {"rev-vdW-DF2": [0.0, 0.0, 0.0], "r²SCAN+rVV10": [0.0, 0.0, 0.0], "optB88-vdW": [0.0, 0.0, 0.0], "RPBE": [-0.8, -1.7, -2.3], "range": [0.8, 1.7, 2.3], "range_without_RPBE": [0.0, 0.0, 0.0]}}}, "in_rev-vdW-DF2": {"apart": {"Al(C2H5)2(EtCp)*": "Al to 4 Al; C to 1 Al (×3)", "Al(C2H5)2*": "Al to 4 Al; C to 1 Al", "(EtCp)*": "C to 1 Al (×3)"}, "along_the_path": {"before": {"eV_against_the_top_on_the_structures_mesh": 0.0, "parting_Al1–C28_Å": 2.37, "bonded": "Al to 4 Al; C to 1 Al (×3)"}, "top": {"eV_against_the_top_on_the_structures_mesh": 0.0, "parting_Al1–C28_Å": 2.59, "bonded": "Al to 4 Al; C to 1 Al (×3)"}, "after": {"eV_against_the_top_on_the_structures_mesh": -0.11, "parting_Al1–C28_Å": 3.4, "bonded": "Al to 4 Al; C to 1 Al (×3)"}}, "at_the_top": {"bonds_to_the_slab_Å": {"Al1–Al(s)": [2.73, 2.92, 2.94, 2.95], "C26–Al(s)": [2.07], "C28–Al(s)": [2.11], "C30–Al(s)": [2.1]}, "own_bonds_Å": {"Al1–C2": 2.01, "C2–C5": 1.54, "Al1–C9": 2.01, "C9–C12": 1.53, "C16–C20": 1.54, "C20–C23": 1.5, "C23–C24": 1.37, "C24–C26": 1.49, "C26–C28": 1.57, "C23–C30": 1.49, "C28–C30": 1.56}, "bader_charge_e": -1.81, "bader_charges_e": {"Al1": 1.62, "C2": -0.63, "C5": 0.03, "C9": -0.63, "C12": 0.03, "C16": 0.03, "C20": 0.05, "C23": -0.08, "C24": -0.16, "C26": -0.55, "C28": -0.67, "C30": -0.54}, "work_function_eV": {"clean": 3.88, "with_it": 3.77}, "largest_move_of_a_slab_atom_Å": 0.29, "wavenumbers_cm-1": "34i 45 48 53 59 68 70 79 90 103 121 135 148 160 188 196 215 230 248 274 295 360 374 459 495 541 560 579 583 606 615 701 765 775 802 861 873 881 897 922 928 930 953 958 971 977 987 1025 1044 1090 1101 1148 1154 1156 1193 1203 1210 1216 1227 1284 1302 1353 1357 1358 1386 1388 1420 1432 1441 1444 1445 1451 1453 1516 2862 2876 2888 2900 2901 2914 2928 2930 2931 2939 2943 2949 2952 2965 2970 2985 3013 3015 3072", "structure_Å": "Al1 0.00 0.00 2.15; C2 -0.81 -1.46 3.28; H3 -1.69 -1.91 2.78; H4 -0.06 -2.27 3.33; C5 -1.18 -1.01 4.70; H6 -1.57 -1.84 5.31; H7 -0.32 -0.58 5.24; H8 -1.97 -0.23 4.70; C9 1.08 1.34 3.19; H10 0.46 1.57 4.08; H11 1.22 2.30 2.67; C12 2.44 0.79 3.64; H13 3.10 0.58 2.78; H14 2.98 1.49 4.30; H15 2.34 -0.16 4.20; C16 -5.68 1.35 4.65; H17 -6.68 1.23 5.08; H18 -5.18 0.37 4.67; H19 -5.11 2.04 5.29; C20 -5.78 1.88 3.21; H21 -6.31 2.85 3.21; H22 -6.39 1.19 2.61; C23 -4.42 2.04 2.59; C24 -3.72 3.21 2.48; H25 -4.11 4.19 2.78; C26 -2.30 3.01 2.06; H27 -1.58 3.51 2.72; C28 -2.15 1.45 2.08; H29 -1.67 1.18 3.04; C30 -3.61 0.89 2.12; H31 -3.72 -0.03 2.72; Al(s) -0.88 -1.66 -0.11; Al(s) 1.21 1.46 -0.10; Al(s) -1.51 1.02 0.12; Al(s) 1.77 -1.19 0.16; Al(s) -2.12 3.80 0.16; Al(s) -4.31 0.50 0.18"}}, "notes": ["Whatever has over nine atoms other than H is in a wider cell than the rest. Each energy is taken against its own cell's clean slab.", "No barrier was sought between the gas and its adsorbed state."], "doubts": ["Some of these results are doubtful; see the notes after them."], "notes_on_the_results": {"doubts": ["Al(C2H5)2(EtCp)* has a ring that lies on the slab, and holds its Al by only one carbon, so it's well on the way to splitting."]}, "run_times": ["a search for a fragment's poses with the learned potential PET-MAD (175 atoms): 2,026 s on 16 vCPUs (Intel Xeon).", "a search for a step's saddles with the learned potential PET-MAD (175 atoms): 2,294 s on 16 vCPUs (AMD EPYC).", "rev-vdW-DF2 search for a saddle and its ends in our DFT code, with the learned potential PET-MAD choosing the steps, 2 runs (175 atoms): 887 to 1,730 s each on 16 vCPUs (AMD EPYC).", "rev-vdW-DF2 relaxation of a slab in our DFT code (144 atoms): 128 s on 16 vCPUs (Intel Xeon).", "rev-vdW-DF2 single point on a slab in our DFT code, with a search for lower electronic states, 2 runs (144 atoms): 99 to 707 s each on 16 vCPUs (AMD EPYC, Intel Xeon).", "r²SCAN+rVV10 single point on a slab in our DFT code, with a search for lower electronic states, 2 runs (144 to 175 atoms): 380 to 615 s each on 16 vCPUs (Intel Xeon).", "optB88-vdW single point on a slab in our DFT code, with a search for lower electronic states, 2 runs (144 to 175 atoms): 85 to 102 s each on 16 vCPUs (AMD EPYC).", "RPBE single point on a slab in our DFT code, with a search for lower electronic states, 2 runs (144 to 175 atoms): 76 to 254 s each on 16 vCPUs (AMD EPYC, Intel Xeon).", "searches for saddles and their ends with a learned potential, and not DFT (175 atoms): 33 s on one shared H100.", "a run of our DFT code that needed more memory (175 atoms): 279 s on 16 vCPUs (AMD EPYC).", "rev-vdW-DF2 single point on a slab in our DFT code, with a search for lower electronic states (175 atoms): 474 s on 32 vCPUs (AMD EPYC).", "rev-vdW-DF2 force constants of an adsorbate by finite differences in our DFT code, 6 runs (175 atoms): 877 to 1,991 s each on 16 vCPUs (AMD EPYC, Intel Xeon)."]}